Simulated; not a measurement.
{"property": "adsorption energy", "adsorbate": "NO", "adsorbate_name": "nitric oxide", "adsorbate_formula": "NO", "surface": "dried amorphous SiO₂, with strained, exposed Si and 1.4 free OH per nm²", "series": ["Adsorption of light diatomic gases on dried amorphous SiO₂, with strained, exposed Si and 1.4 free OH per nm², changing the molecule", "Adsorption of NO on amorphous SiO₂, changing how the surface is ended"], "definition": "The energy of the slab with one adsorbate, less those of the relaxed clean slab and the free adsorbate, so that a negative one means binding. It has no zero-point, thermal or spin–orbit term.", "method": "Plane-wave PAW DFT, with a dipole correction and Gaussian smearing of 0.01 eV, extrapolated to none. r²SCAN+rVV10 relaxed the slabs at a cutoff of 570 eV with the Γ point. rev-vdW-DF2, RPBE-D3, HSE06-D3 and ωB97M-V are self-consistent single points on those structures, at 510 eV (570 for ωB97M-V). D3 is the dftd3 library's, with zero damping for RPBE and Becke–Johnson damping for HSE06. The free adsorbate is in a box, at Γ. The DFT code's cutoffs are the middle of a smooth edge, and its single points have its search for lower electronic states. Its runs with the adsorbate are spin-polarised, with the total moment held.", "slab": "The slab was cut from a glass that the learned potential PET-MAD-S 1.6 quenched from the melt, and that r²SCAN+rVV10 relaxed to zero stress. Its lower part is held, and the cut bonds there are capped with H or OH. That potential chose which silanols to condense, and annealed the top, and r²SCAN+rVV10 then chose among several forms. Its cell has 58 O, 29 Si and 8 H, and one adsorbate on one side, which is 0.69 per nm².", "search": "The learned potential PET-MAD with D3 proposed poses from 80 starts and 24 further moves. DFT took a few steps in 11 trials, and went on to relax 5. The search was for the whole molecule, and didn't look for its reactions, whose products may lie much lower. Starts were put in contact, so a barrier may lie between the gas and a structure here.", "known_errors": "Against 14 measured energies of small molecules on hydroxylated silica, r²SCAN+rVV10 failed our check. It missed them by 0.51 eV on average (95% of their mean), mostly binding too strongly, and changes between like cases by 0.30 eV (326%). The other methods' errors in the energies were 83% in rev-vdW-DF2, 78% in RPBE-D3, 101% in HSE06-D3 and 93% in ωB97M-V. All but one of those cases set a powder against the best site of a small patch of glass, which has deep hollows and strained Si. They leave out additions across a Si–O bond, by a rule made after the first results. On quartz, the one crystal, r²SCAN+rVV10's error was 5%. None of those adsorbates was a radical or a reactive fragment. In 76 adsorptions of molecules on silicon and, less often, its oxide and nitride, mostly weak ones, the mean differences from our values corrected to CCSD(T) were 8% (0.05 eV) for r²SCAN+rVV10, 10% for rev-vdW-DF2, 12% for ωB97M-V, 15% for RPBE-D3 and 17% for HSE06-D3. In 70 random cases, two searches that were at least as thorough as this one differed by over 0.05 eV in five (by up to 1.2 eV, or about 50%), and in a sixth only one of them found a minimum with the molecule whole. So a lower structure is missed in a few per cent or more. In 25 cases, 1.3 to 2 times the area moved the energy by 0.02 eV on average (1%), and 0.19 at most. In 27 cases on nine crystalline faces, a slab half as thick again moved it by 0.01 eV on average (1%) and 0.08 at most, but on rutile TiO₂(110) the thickness moved it by up to 0.3 eV (12%). ", "notes": ["This is one patch of 1.5 nm² of one glass, whose sites differ from each other and from other patches'. It has strained small rings, and hollows about 5 Å deep. Its two silanols are a vicinal pair, with no hydrogen bond. One top Si is strongly flattened, and may be unusually reactive.", "The energies here count from a higher, metastable form."], "adsorption_energy_eV": {"r²SCAN+rVV10": -0.26, "rev-vdW-DF2": -0.22, "RPBE-D3": -0.2, "HSE06-D3": -0.22, "ωB97M-V": -0.24}, "agreement": "The 5 functionals agree on the sign. They span 0.06 eV, or 23% of r²SCAN+rVV10's value.", "in_r²SCAN+rVV10": {"geometry": {"about": "A bond here is a distance within 0.4 Å of the sum of two covalent radii, or 0.3 Å with H.", "binding": "No atom of it is within bonding distance of the surface. It accepts 1 hydrogen bond.", "hydrogen_bonds_ang": [{"surface O–H···N": 2.25}], "height_of_its_lowest_N_over_the_outermost_O_ang": -0.78, "its_most_changed_bonds_free_and_adsorbed_ang": {"N–O": [[1.146, 1.145]]}, "largest_move_in_the_slab_but_for_H_ang": {"O": 0.03}, "shortest_distance_to_its_periodic_images_ang": 11.02}, "parts_of_the_energy_eV": {"straining_the_slab": 0.01, "straining_the_adsorbate": 0.0, "joining_the_two_in_those_shapes": -0.27}, "rVV10's_term_within_the_whole_eV": -0.13, "bader_charges_e": {"net_on_the_adsorbate's_atoms": 0.0, "at_its_closest_bonds_before_and_after": {"surface H (which had bonds to 1 O)": [0.61, 0.61], "adsorbate N": [0.45, 0.44]}}, "dipole_of_the_free_adsorbate_debye": 0.18, "shift_of_the_vacuum_level_on_adsorption_eV": 0.04, "moments_muB": {"free_adsorbate": 1.0, "clean_slab": 0.0, "slab_with_the_adsorbate": 1.0, "of_which_on_the_adsorbate_by_hirshfeld": 0.95}, "vibrations": {"about": "Harmonic and unscaled. The slab is fixed. Modes against the surface are rough, and those under 100 cm⁻¹ aren't listed.", "free_per_cm": [1957], "adsorbed_per_cm": [1956, 140, 122], "change_of_zero_point_energy_on_adsorption_eV": 0.03}, "other_relaxed_structures": [{"binding": "No atom of it is within bonding distance of the surface, and it has no ordinary hydrogen bond.", "energy_from_the_same_zero_eV": -0.25}, {"binding": "No atom of it is within bonding distance of the surface. It accepts 1 hydrogen bond.", "energy_from_the_same_zero_eV": -0.23}], "structure": {"about": "In Å, from the slab's nearest atom, with z along the outward normal.", "cell_ang": [[12.048, 0.0, 0.0], [-0.184, 12.041, 0.0], [0.0, 0.0, 27.0]], "adsorbate": ["N 0.61 -1.98 -0.88", "O 0.96 -3.00 -0.51"], "nearest_atoms_of_the_slab": ["H 0.00 0.00 0.00", "O -1.65 -2.76 -2.50", "O 0.29 0.92 0.04", "O 0.66 -4.48 -3.35", "O 2.26 -2.42 -3.61", "O -0.07 -1.19 -3.98", "O -1.45 -5.06 -1.71", "Si 1.54 -1.03 -4.07", "O 1.95 0.27 -3.15", "O 3.17 -4.76 -2.58", "Si 2.20 -4.06 -3.68", "Si -1.42 -2.06 -3.92", "O -3.08 -2.60 -0.62", "Si -0.36 -5.63 -2.84", "Si -2.57 -3.83 -1.63"]}}, "orbital_levels_from_the_vacuum_eV": {"about": "A thin slab's edges differ from a thick crystal's, and may be those of either face. An empty level within 1.2 eV of the vacuum is left out.", "r²SCAN+rVV10": {"clean_slab_over_the_whole_zone": {"highest_filled": -8.0, "lowest_empty": -2.19}, "free_adsorbate": {"highest_filled": -4.91, "lowest_empty": -3.91}, "with_the_adsorbate_on_the_mesh": {"highest_filled": -5.63, "lowest_empty": -4.53, "shares_of_those_on_the_adsorbate": [0.95, 0.96]}}, "HSE06": {"clean_slab_over_the_whole_zone": {"highest_filled": -8.93, "lowest_empty": -2.01}, "free_adsorbate": {"highest_filled": -5.95, "lowest_empty": -3.13}, "with_the_adsorbate_on_the_mesh": {"highest_filled": -6.62, "lowest_empty": -3.7, "shares_of_those_on_the_adsorbate": [0.95, 0.96]}}}, "runs_below": "They are those on the slab with its adsorbate, and any that ran out of memory. The references' had like inputs, and are left out with their warnings. The first steps were stopped after six on purpose, which the DFT code can call a failure.", "run_times": ["search for poses with the learned potential PET-MAD-S 1.6.0 and D3 (97 atoms): 721 s on 16 vCPUs (Intel Xeon).", "r²SCAN+rVV10 first steps from several poses in the DFT code, 3 runs (97 atoms): 494 to 799 s each on 8 vCPUs (AMD EPYC, Intel Xeon).", "r²SCAN+rVV10 relaxation, 5 runs (97 atoms): 105 to 326 s each on 8 vCPUs (AMD EPYC, Intel Xeon).", "r²SCAN+rVV10 forces at displaced structures, for vibrations, in the DFT code (97 atoms): 634 s on 8 vCPUs (AMD EPYC).", "r²SCAN+rVV10 single point, 3 runs (97 atoms): 210 to 593 s each on 8 vCPUs (AMD EPYC, Intel Xeon).", "rev-vdW-DF2 and RPBE single points (97 atoms): 194 s on 8 vCPUs (AMD EPYC).", "HSE06 single point (97 atoms): 2,145 s on 8 vCPUs (Intel Xeon).", "run in the DFT code that needed more memory: 251 s on 8 vCPUs (AMD EPYC).", "run in the DFT code that needed more memory: 5,591 s on 16 vCPUs (Intel Xeon).", "ωB97M-V single point (97 atoms): 2,529 s on 32 vCPUs (Intel Xeon)."]}